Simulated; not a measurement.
{"formula": "SmRh3C", "space_group": "Pm-3m", "property": "Seebeck coefficient against doping and temperature", "of": {"carriers": "electrons"}, "method": {"name": "Boltzmann equation at a constant relaxation time, on r²SCAN's bands with spin–orbit coupling", "program": "VASP 6.6.1 and BoltzTraP2 26.3.1", "known_error": "In our tests on six undoped semimetals at 300 K, it had the wrong sign in four, and missed the measured coefficients by 9 to 177 μV/K. In later tests with our DFT code on ScAs and WSi₂, whose bands overlap by over 1 eV, it had the right signs, and missed their small coefficients by up to 7 μV/K. Our only test on a doped crystal whose bands overlap by over 0.1 eV in r²SCAN was Cu₃SbSe₄, which is really a semiconductor, and there it missed measured coefficients by up to 340 μV/K."}, "notes": ["The bands are VASP's, with its own PAW files, since our DFT code can't give spin–orbit coupling with the PAW files that we made to hold 4f in the core. So their gap without the coupling can differ from the ground state's.", "Each mass is that of one parabolic band with as many electrons and the same conductivity or Seebeck coefficient. Those are of the electrons alone, and count the undoped crystal's own among them.", "While one sign of carrier conducts, the coefficient depends on how the relaxation time changes with energy, and not on its length. The second set of values has scattering in proportion to the density of states, which in doped crystals missed measurements by more, nearly always falling short, and sometimes had the wrong sign. Among undoped semimetals it had the measured sign in CoSi, NbP, NbAs, TaAs and ScAs, but on r²SCAN's bands not in Fe₂VAl.", "Doping only moves the Fermi level in the static crystal's bands, which is crude at 10²¹ per cm³. Phonon drag and polarons are left out, and whether the crystal can be so doped or so heated isn't calculated.", "The remaining notes are on the crystal's structure and ground state.", "Sm is calculated as trivalent, with its 4f electrons held in the core, so their moment and levels are left out. Its PAW file is pslibrary's, regenerated with an added f projector that was set by agreement with VASP."], "caution": "Some of these results are doubtful; see the notes after them.", "structure": {"cell": {"a": 4.18}, "sites": [["Sm", "1a", 0, 0, 0], ["Rh", "3c", 0, 0.5, 0.5], ["C", "1b", 0.5, 0.5, 0.5]], "relaxed_in": "r²SCAN", "starting_structure": "a calculated one from the Materials Project"}, "values": {"net_doping_per_cm3": [1e+18, 1e+19, 1e+20, 1e+21], "seebeck_coefficient_microvolt_per_K": {"300 K": [-8, -8, -8, -8], "600 K": [-12, -13, -13, -16], "900 K": [-12, -12, -14, -22]}, "seebeck_coefficient_with_scattering_by_density_of_states_microvolt_per_K": {"300 K": [7, 7, 7, 9], "600 K": [23, 23, 22, 21], "900 K": [29, 29, 30, 32]}, "conductivity_over_relaxation_time_1e18_per_ohm_m_s": {"300 K": [120, 120, 120, 140], "600 K": [120, 120, 120, 140], "900 K": [130, 130, 130, 140]}, "undoped_seebeck_coefficient_microvolt_per_K": {"300 K": -8, "600 K": -12, "900 K": -12}, "undoped_seebeck_coefficient_with_scattering_by_density_of_states_microvolt_per_K": {"300 K": 7, "600 K": 23, "900 K": 29}, "undoped_conductivity_over_relaxation_time_1e18_per_ohm_m_s": {"300 K": 120, "600 K": 120, "900 K": 130}, "undoped_carriers_of_each_sign_per_cm3": {"300 K": 1.1e+21, "600 K": 1.1e+21, "900 K": 1.2e+21}, "fermi_level_above_the_conduction_band_bottom_eV": {"300 K": [0.21, 0.21, 0.22, 0.31], "600 K": [0.2, 0.2, 0.21, 0.3], "900 K": [0.19, 0.19, 0.2, 0.29]}, "conductivity_mass_in_electron_masses": {"300 K": [0.88, 0.88, 0.88, 0.92], "600 K": [0.91, 0.91, 0.91, 0.95], "900 K": [0.95, 0.95, 0.96, 1.0]}, "seebeck_mass_in_electron_masses": {"300 K": [1.6, 1.6, 1.6, 1.5], "600 K": [1.6, 1.6, 1.6, 1.6], "900 K": [1.7, 1.7, 1.7, 1.7]}, "highest_power_factor_over_relaxation_time_1e10_W_per_m_K2_s": {"300 K": 0.9, "600 K": 3.5, "900 K": 6.6}, "doping_at_that_power_factor_per_cm3": {"300 K": 1e+21, "600 K": 1e+21, "900 K": 1e+21}, "seebeck_coefficient_at_that_power_factor_microvolt_per_K": {"300 K": -8, "600 K": -16, "900 K": -22}, "overlap_of_these_bands_eV": 1.65}, "ground_state": {"method": "r²SCAN", "program": "our DFT code", "energy_above_hull_meV_per_atom": 0, "magnetic_order_without_4f_moments": "none"}, "notes_on_the_results": {"notes": ["The undoped crystal's own electrons and holes change the coefficient by 10 μV/K or more up to 10²¹ per cm³ at 300 K, up to 10²¹ at 600 K and up to 10²¹ at 900 K, and the second set's often at heavier doping and lower temperature too. Those values hang on the overlap, and on giving electrons and holes the same relaxation time. r²SCAN can close a real gap. In our DFT code and without spin–orbit coupling, HSE06 gives these bands no gap.", "The bands have an overlap of 1.65 eV, against an overlap of 1.73 eV without spin–orbit coupling. A narrow gap or an overlap can change much with the method, and these results with it. The 4f electrons of Sm are held in the core. That leaves out their moments, which would scatter the carriers, and their levels, which may lie in the gap and trap them.", "Within 0.3 eV of their bottom, the conduction bands have minima at Γ (one valley, shared by 2 bands).", "BoltzTraP2 interpolated the bands from 645 k-points that symmetry leaves distinct, and misses further points in and around the overlap by about 2 meV.", "If the real crystal has a gap, even HSE06 may leave it too narrow or closed, since the structure was relaxed without one, which can move the bonds that set it.", "The undoped values hang on the overlap, and the coefficient above all on the assumption that electrons and holes have the same relaxation time. At 300, 600 and 900 K the two sets disagree even in its sign, so the bands alone don't settle it.", "The highest power factor is sought among the dopings of 10¹⁷ to 10²¹ per cm³ that give the coefficient the carriers' own sign, and leave the Fermi level within 0.5 eV of the overlap. At 300, 600 and 900 K it is still rising at one of those limits. At 300, 600 and 900 K its coefficient is under 100 μV/K in size, so the carriers' own conduction of heat would leave a poor thermoelectric."]}, "run_times": {"this_property": ["VASP, r²SCAN single point, 2 runs (5 atoms): 37 s (54 k-points, light settings) and 43 s (686 k-points) on 4 vCPUs.", "VASP, r²SCAN single point with band energies (5 atoms, 686 k-points, bands at 78 k-points): 1.7 min on 4 vCPUs (AMD EPYC).", "VASP, r²SCAN+SOC single point with band energies, 4 runs (5 atoms, 686 k-points): from 4.3 min (bands at 28 k-points) to 13 min (bands at 245 k-points) on 16 vCPUs, summing to 38 min.", "BoltzTraP2, band interpolation and Boltzmann transport (5 atoms, 9 bands, 645 irreducible k-points): 36 s on 4 vCPUs (AMD EPYC).", "BoltzTraP2, band interpolation and search for valleys (5 atoms, 9 bands, 645 irreducible k-points): 29 s on 4 vCPUs (AMD EPYC).", "Together these used 10 vCPU-hours."]}}